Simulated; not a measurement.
{"formula": "HfH2Te", "space_group": "R3m", "property": "phonon spectrum", "method": {"name": "harmonic phonons by finite displacements in r²SCAN", "program": "The DFT code for the forces and phonopy 4.13 for the interpolation, with our own scripts for the force constants and sums", "known_error": "In our tests of r²SCAN on insulators without moments, the highest optical frequency at Γ, without any longitudinal shift, was typically 1.3% from the measured one (91 crystals) and the entropy at 298 K 1.2% (62), with nine in ten within about 6 and 4%, but one soft polar mode was 30% too low."}, "notes": ["The force constants are from frozen waves at 8 distinct wavevectors, on a superlattice that is at least 12 Å across.", "The LO–TO splitting is from Born charges and ε∞ found by perturbation theory with r²SCAN.", "The optical frequencies at Γ are without the shift of the longitudinal modes.", "The sums over the modes are given whether or not the crystal survives to each temperature, and leave out anharmonicity and thermal expansion.", "An instability between the calculated wavevectors could be missed, as could a weak one to a uniform strain.", "The Debye temperature is that of a Debye spectrum with the same mean frequency, and can lie far from the usual one, which rests on the sound waves.", "The dispersion's lines are in the reciprocal axes of the conventional cell, and run from Γ up to the wave that doubles the primitive cell. A point with * is interpolated, which is least sure for the lowest branches, and can make a real mode imaginary. At ζ = 0 the longitudinal modes have their shift for that direction.", "Wavevectors q are in the reciprocal axes of the conventional cell.", "The values leave out spin–orbit coupling.", "The remaining notes are on the crystal's structure and ground state.", "With spin–orbit coupling a gap in r²SCAN is usually too narrow, so it needn't be nearer the real one than the gap without."], "caution": "The crystal's structure or ground state is in some doubt; see the notes after the results.", "structure": {"cell": {"a": 3.581, "c": 14.941}, "sites": [["Hf", "3a", 0, 0, 0], ["H", "3a", 0, 0, 0.3179], ["H", "3a", 0, 0, 0.6195], ["Te", "3a", 0, 0, 0.8]], "relaxed_in": "r²SCAN", "starting_structure": "a calculated one from the Alexandria database"}, "values": {"has_imaginary_modes": false, "highest_frequency_cm-1": 1321, "optical_frequencies_at_gamma_cm-1": [136, 136, 213, 504, 504, 729, 939, 1270, 1270], "highest_longitudinal_frequency_at_gamma_cm-1": 1274, "frequencies_at_zone_boundary_cm-1": {"q = (0, 0, 3/2)": [54, 54, 115, 128, 128, 201, 507, 507, 724, 976, 1269, 1269], "q = (1/2, 0, 1/2)": [79, 102, 140, 141, 172, 188, 650, 772, 941, 953, 1238, 1278], "q = (0, 1/2, 1)": [80, 123, 136, 141, 173, 182, 648, 776, 942, 956, 1239, 1272]}, "dispersion_cm-1": {"(ζ, 0, 0)": {"ζ = 0": [0, 0, 0, 136, 144, 213, 504, 729, 782, 939, 1270, 1274], "ζ = 3/8*": [73, 89, 137, 138, 167, 191, 668, 712, 932, 961, 1243, 1272], "ζ = 3/4": [62, 90, 115, 135, 155, 195, 582, 688, 912, 954, 1254, 1258], "ζ = 9/8*": [56, 67, 97, 127, 142, 201, 520, 675, 751, 965, 1263, 1264], "ζ = 3/2": [80, 123, 136, 141, 173, 182, 648, 776, 942, 956, 1239, 1272]}, "(ζ, ζ, 0)": {"ζ = 0": [0, 0, 0, 136, 144, 213, 504, 729, 782, 939, 1270, 1274], "ζ = 1/6*": [65, 73, 118, 139, 159, 198, 557, 727, 933, 954, 1241, 1275], "ζ = 1/4": [94, 96, 135, 149, 166, 183, 564, 725, 935, 959, 1229, 1307], "ζ = 1/3*": [105, 112, 133, 155, 167, 175, 557, 682, 943, 957, 1228, 1321], "ζ = 1/2": [80, 123, 136, 141, 173, 182, 648, 776, 942, 956, 1239, 1272]}, "(0, 0, ζ)": {"ζ = 0": [0, 0, 0, 136, 136, 225, 504, 504, 730, 963, 1270, 1270], "ζ = 3/8*": [21, 21, 40, 135, 135, 223, 504, 504, 729, 965, 1270, 1270], "ζ = 3/4*": [38, 38, 76, 132, 132, 216, 506, 506, 727, 970, 1269, 1269], "ζ = 9/8*": [50, 50, 104, 129, 129, 206, 507, 507, 725, 974, 1269, 1269], "ζ = 3/2": [54, 54, 115, 128, 128, 201, 507, 507, 724, 976, 1269, 1269]}}, "density_of_states": {"bin_width_cm-1": 100, "percent_of_modes": [13, 36, 1, 0, 0, 5, 5, 7, 1, 15, 0, 0, 15, 2]}, "mean_frequency_cm-1": 540, "mean_frequency_by_element_cm-1": {"Hf": 124, "H": 947, "Te": 141}, "debye_temperature_of_the_mean_frequency_K": 1036, "widest_gap_cm-1": 279, "branch_groups": [{"branches": 6, "range_cm-1": [0, 225], "kinetic_energy_percent": {"Te": 50, "Hf": 50}}, {"branches": 4, "range_cm-1": [504, 976], "kinetic_energy_percent": {"H": 100}}, {"branches": 2, "range_cm-1": [1228, 1321], "kinetic_energy_percent": {"H": 100}}], "zero_point_energy_meV_per_atom": 100.4, "vibrational_free_energy_meV_per_atom": {"50 K": 100, "100 K": 98, "200 K": 86, "298 K": 68, "600 K": -17, "1000 K": -178}, "vibrational_entropy_J_per_K_mol_atoms": {"50 K": 2.2, "100 K": 7.2, "200 K": 14.8, "298 K": 20.3, "600 K": 32.9, "1000 K": 44.1}, "isochoric_heat_capacity_J_per_K_mol_atoms": {"50 K": 4.7, "100 K": 9.3, "200 K": 12.7, "298 K": 15.3, "600 K": 20.6, "1000 K": 23.1}, "isochoric_specific_heat_at_298_K_J_per_g_K": 0.198, "mean_on_site_force_constant_N_per_m": {"Hf": 200, "H": 57, "Te": 164}, "rms_displacement_along_one_axis_at_298_K_Å": {"Hf": 0.068, "H": 0.15, "Te": 0.068}, "rms_displacement_along_one_axis_at_0_K_Å": {"Hf": 0.03, "H": 0.14, "Te": 0.033}, "rms_displacement_by_axis_at_298_K_Å": {"Hf": {"c": 0.063, "perpendicular to c": 0.07}, "H": {"c": 0.158, "perpendicular to c": 0.147}, "Te": {"c": 0.064, "perpendicular to c": 0.071}}}, "ground_state": {"method": "r²SCAN", "program": "dft", "energy_above_hull_meV_per_atom": 0, "magnetic_order": "none"}, "notes_on_the_results": {"notes": ["The zone's boundary is listed only where a wave doubles the cell. The softest mode there has 60% of its kinetic energy on Hf and 39% on Te, and moves the atoms mostly perpendicular to c.", "The remaining notes are on the crystal's structure and ground state.", "Without spin–orbit coupling, a narrow gap in r²SCAN of a compound of Sb, Te, Hg or Tl can be too wide as well as too narrow."]}, "run_times": {"this_property": ["r²SCAN single point (4 atoms, 1,600 k-points): 6 s on 4 vCPUs (AMD EPYC).", "r²SCAN single point, 56 runs: from 7 s (4 atoms, 1,600 k-points) to 90 s (16 atoms, 400 k-points) on 16 vCPUs, summing to 25 min.", "r²SCAN DFPT permittivity and Born charges with their ground state (4 atoms, 500 k-points, 5,324-point k-mesh for the density and further k-points of its own for the field's response): 66 s on 4 vCPUs (AMD EPYC).", "phonopy, phonon spectrum and thermal properties from given force constants (4 atoms): 3 s on 4 vCPUs (Intel Xeon).", "phonopy, phonon density of states from given force constants (4 atoms): 3 s on 4 vCPUs (Intel Xeon).", "phonopy, phonon dispersion from given force constants (4 atoms): 2 s on 4 vCPUs (Intel Xeon).", "Together these used 6.9 vCPU-hours."]}}